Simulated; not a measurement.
{"formula": "AcCrO3", "space_group": "Pm-3m", "property": "band gap", "method": {"name": "HSE06, without phonons or spin–orbit coupling, but for the values that name the coupling", "program": "dft", "known_error": "In our tests on 44 magnetic insulators of 3d metals, HSE06 missed the measured gap, mostly an edge of absorption, by 0.7 eV on average, and was usually too wide."}, "notes": ["Whether the gap is direct is judged in the zone of the magnetic cell, which is twice as large as the crystal's primitive cell and folds its bands.", "Excitations within a partly filled d shell can absorb light far below this gap.", "That is with the moments along c, and is only an estimate, since a magnet's band edges may be other states in the two methods.", "The remaining notes are on the crystal's structure and ground state.", "r²SCAN+U can choose the wrong magnetic order, or give one to a crystal that really has none."], "values": {"band_gap_eV": 4.36, "gap_type": "indirect", "least_direct_gap_eV": 4.5, "band_gap_with_spin_orbit_eV": 4.34, "sizes_of_the_largest_moments_within_atomic_spheres_μB": {"Cr": 2.39}}, "structure": {"cell": {"a": 3.939}, "sites": [["Cr", "1a", 0, 0, 0], ["Ac", "1b", 0.5, 0.5, 0.5], ["O", "3d", 0.5, 0, 0]], "relaxed_in": "r²SCAN+U (U = 1 eV on Cr)", "starting_structure": "a calculated one from the Materials Project"}, "ground_state": {"method": "r²SCAN+U", "program": "dft", "energy_above_hull_meV_per_atom": 0, "band_gap_eV": 2.92, "band_gap_with_spin_orbit_eV": 2.9, "magnetic_order": "antiferromagnetic"}, "notes_on_the_results": {"notes": ["The gap with spin–orbit coupling is HSE06's, less the 0.02 eV that the coupling takes from the gap in r²SCAN+U on this structure."]}, "run_times": {"this_property": ["HSE06 single point (10 atoms, 4×4×4 k-mesh, spin-polarised): 51 s on 16 vCPUs (Intel Xeon)."]}}